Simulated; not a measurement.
{"formula": "Gd2B3C2", "space_group": "Cmmm", "property": "orbital make-up of the electronic states", "method": {"name": "r²SCAN, with Löwdin's projections of the states", "program": "our DFT code", "known_error": "In our tests on 61 crystals, our DFT code and VASP agreed within 0.05 eV on a centre and 1 point on a share nine times in ten, but another choice of orbitals often changes a share by 10 to 60% of itself, and typically moves a centre by 0.1 eV, or by 0.3 for an early metal's d and 0.7 for a metal's p."}, "notes": ["Our DFT code projects the states on free atoms' orbitals, made orthogonal by Löwdin's method, and our own script averages over energy, so counts and shares are approximate.", "A shell's centre is the mean energy of the middle 80% of its filled states, over all its element's atoms, and its marks are the means around their 10% and 90% points. Its count includes its share of the bonds, so a formally empty shell has one too.", "r²SCAN puts Gd's filled 4f states about 3 eV too high, and its empty ones too low.", "Energies are from the Fermi level, and states are counted down to −12 eV, or −17 for Gd 5d, B 2p and C 2p. A shell may have gaps between its marks, so its centre is a mean and needn't be a level. Weight in a distant band can pull a mark far out, and the centre too.", "Densities of states are of both spins, and are converged to about 5%, except beside narrow peaks and in dips. Those at the Fermi level are averaged over about 0.1 eV, so beside a steep edge they take in its tail.", "The rest of the states lies in shells that aren't named, such as most elements' outer s, or in no orbital, as between the atoms. Most metals' empty p shells aren't projected on, so their neighbours' counts and shares take in part of that weight.", "The d shell of Gd is wide enough to take in part of the neighbours' states, so its weight in the filled states and at the Fermi level can be too high.", "These states are calculated without spin–orbit coupling, which would split Gd 4f.", "The remaining notes are on the crystal's structure and ground state.", "r²SCAN can choose the wrong magnetic order in a metal."], "structure": {"cell": {"a": 3.431, "b": 13.664, "c": 3.719}, "sites": [["Gd", "4i", 0, 0.1342, 0], ["B", "2c", 0.5, 0, 0.5], ["B", "4j", 0, 0.2828, 0.5], ["C", "4j", 0, 0.395, 0.5]], "relaxed_in": "r²SCAN", "starting_structure": "a calculated one from the Materials Project"}, "values": {"filled_shells": {"Gd 5d": {"electrons_per_atom": 1.9, "centre_eV": -3.28, "lower_mark_eV": null, "upper_mark_eV": -0.4}, "Gd 4f": {"electrons_per_atom": 7.1, "centre_eV": -4.68, "lower_mark_eV": -4.9, "upper_mark_eV": -4.4}, "B 2p": {"electrons_per_atom": 2.3, "centre_eV": -4.73, "lower_mark_eV": null, "upper_mark_eV": -1.3}, "C 2p": {"electrons_per_atom": 3.4, "centre_eV": -4.59, "lower_mark_eV": -9.0, "upper_mark_eV": -1.2}}, "states_at_the_fermi_level_per_eV_per_atom": 0.23, "mean_states_per_eV_per_atom_in_ranges_from_the_fermi_level": {"−1.5 to 0 eV": 0.29, "−0.3 to 0 eV": 0.25, "0 to 0.3 eV": 0.22, "0 to 1.5 eV": 0.19}, "shares_at_the_fermi_level_percent": {"Gd 5d": 49, "B 2p": 22, "C 2p": 18, "Gd 4f": 4, "the rest": 6}, "states_at_the_fermi_level_per_eV_per_atom_of_its_element": {"Gd 5d": 0.39, "Gd 4f": 0.035, "B 2p": 0.12, "C 2p": 0.14}}, "ground_state": {"method": "r²SCAN", "program": "our DFT code", "energy_above_hull_meV_per_atom": 0, "magnetic_order": "antiferromagnetic"}, "notes_on_the_results": {"notes": ["Part of Gd 5d lies far down, among the s bands, which pull its lower mark down to −10.8 eV, so that isn't given as a value.", "Part of B 2p lies far down, among the s bands, which pull its lower mark down to −11.0 eV, so that isn't given as a value.", "Within 1.5 eV of the Fermi level the density of states, per eV and atom and averaged over about 0.1 eV, is highest (0.40) at −0.80 eV. It stays above half of that from −1.13 to +0.62 eV. Within 1.5 eV of the Fermi level it is lowest (0.11) at +0.95 eV."]}, "run_times": {"this_property": ["Our DFT code, r²SCAN single point with density of states (14 atoms, 300 k-points, 1,710-point k-mesh for the density of states, spin-polarised): 61 s on 16 vCPUs (AMD EPYC)."]}}